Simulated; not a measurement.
{"formula": "CdSiO3", "space_group": "P2_1/c", "property": "relaxed structure and ground state", "method": {"name": "PBE", "program": "dft", "in_general": "The crystal is relaxed with density functional theory in a plane-wave PAW code, using PBE, a GGA functional, with spin. DFT starts from a learned potential's guess (PET-MAD or PET-OMat) where that lies near the starting structure, and from the starting structure too where the guess goes far. A few collinear magnetic orders are tried wherever a moment survives, and the relaxation keeps the starting symmetry unless such an order lowers it. All this is at 0 K, for perfectly ordered crystals, without zero-point energy, spin–orbit coupling, a Hubbard U or long-range dispersion forces."}, "structure": {"cell": {"a": 7.071, "b": 7.36, "c": 15.32, "beta": 95.23}, "sites": [["Cd", "4e", 0.0121, 0.1219, 0.2479], ["Cd", "4e", 0.2467, 0.6249, 0.5968], ["Cd", "4e", 0.2543, 0.1191, 0.6027], ["Si", "4e", 0.2373, 0.1653, 0.9099], ["Si", "4e", 0.2389, 0.5912, 0.9107], ["Si", "4e", 0.4516, 0.6202, 0.3035], ["O", "4e", 0.0414, 0.1273, 0.8459], ["O", "4e", 0.0412, 0.6316, 0.8493], ["O", "4e", 0.2222, 0.1246, 0.0122], ["O", "4e", 0.2335, 0.6291, 0.0147], ["O", "4e", 0.2972, 0.1215, 0.3992], ["O", "4e", 0.3038, 0.6197, 0.2158], ["O", "4e", 0.3195, 0.1216, 0.2015], ["O", "4e", 0.4134, 0.7006, 0.8676], ["O", "4e", 0.4145, 0.0576, 0.8679]], "relaxed_in": "PBE", "starting_structure": "a measured one from the Crystallography Open Database", "before_relaxation": {"space_group": "P2_1/c", "cell": {"a": 6.946, "b": 7.256, "c": 15.07, "beta": 94.79}, "sites": [["Cd", "4e", 0.0123, 0.1239, 0.2485], ["Cd", "4e", 0.2496, 0.6279, 0.5987], ["Cd", "4e", 0.2537, 0.1199, 0.6015], ["Si", "4e", 0.2385, 0.1612, 0.9101], ["Si", "4e", 0.2394, 0.5902, 0.9106], ["Si", "4e", 0.4539, 0.6233, 0.3014], ["O", "4e", 0.0431, 0.1232, 0.8463], ["O", "4e", 0.0428, 0.6305, 0.8491], ["O", "4e", 0.2259, 0.1201, 0.0132], ["O", "4e", 0.2314, 0.6289, 0.0148], ["O", "4e", 0.2977, 0.1239, 0.4004], ["O", "4e", 0.3046, 0.6241, 0.2141], ["O", "4e", 0.3173, 0.1255, 0.2045], ["O", "4e", 0.4158, 0.6982, 0.8667], ["O", "4e", 0.4167, 0.0551, 0.8659]]}}, "values": {"volume_Å3_per_atom": 13.23, "density_g_per_cm3": 4.73, "formation_energy_eV_per_atom": -2.112, "band_gap_eV": 2.59, "least_direct_gap_eV": 2.63, "magnetic_order": "none"}, "measured": ["Measured at an unlisted temperature: a = 6.946 Å, b = 7.256 Å, c = 15.070 Å and β = 94.79° (Weil, Acta Crystallographica E, 2005; COD 2206022). The relaxed volume is 4.9% larger. In the measured cell, the relaxed fractional coordinates put every atom within 0.06 Å of its measured place."], "notes_on_the_results": {"notes": ["Relaxed CdSiO₃: space group P2_1/c, 60 atoms in the primitive cell, 13.23 Å³ per atom, 4.73 g/cm³", "Neighbours: Cd1 has 7 O (6 at 2.34 to 2.42 and 1 at 2.93 Å). Cd2 and Cd3 have 6 O at 2.20 to 2.62 Å [CdO₆ octahedron, uneven bonds, angles 64 to 110°]. Si1, Si2 and Si3 have 4 O at 1.61 to 1.68 Å [SiO₄ tetrahedron, angles 102 to 122°]. O1, O2, O6 and O7 have 1 Si at 1.63 to 1.65 Å and 3 Cd at 2.28 to 2.62 Å. O3 and O4 have 1 Si at 1.61 to 1.62 Å and 2 Cd at 2.20 to 2.34 Å. O5 has 2 Si at 1.63 and 1.64 Å (147° apart) and 1 Cd at 2.93 Å. O8 and O9 have 2 Si at 1.66 to 1.68 Å (140 to 141° apart) and 1 Cd at 2.43 to 2.46 Å. The shortest Cd–Si distance is 3.09 Å, Si–Si 3.13 Å and Cd–Cd 3.48 Å.", "Formation energy: −2.112 eV per atom, from hcp Cd (space group P6_3/mmc), Si (space group Fd-3m) and O₂ molecules.", "Magnetism: no moments survive from a start with parallel spins.", "Band gap (PBE): 2.59 eV, indirect, from a point near k = (0.42, 0, 0.35) to Γ. The least direct gap is 2.63 eV, at Γ. Here k is in the reciprocal axes of the conventional cell."]}, "run_times": {"this_calculation": ["The learned potential PET-MAD, first guess at the structure, which DFT may not use (60 atoms): 13 s on 4 vCPUs (Intel Xeon).", "PBE single point, 2 runs (60 atoms): 14 s (18 k-points, spin-polarised) and 20 s (60 k-points) on 16 vCPUs (AMD EPYC).", "PBE relaxation (60 atoms, 18 k-points, 7 steps): 17 s on 16 vCPUs (AMD EPYC).", "PBE single point with band energies, 3 runs (60 atoms, 18 k-points): from 12 s (bands at 11 k-points) to 29 s (bands at 60 k-points) on 16 vCPUs (AMD EPYC), summing to 57 s.", "Together these used 30 vCPU-minutes."]}}